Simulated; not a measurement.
{"formula": "Sc2Pd2Ag", "space_group": "P4/mbm", "property": "optical response and colour of a metal", "method": {"name": "r²SCAN", "program": "dft", "known_error": "In our tests on 21 metals, its reflectance near 633 nm missed the measured one by 4 percentage points in the median, but by 19 to 28 in copper, TiN and AuAl₂, and in an earlier test by 38 in VN."}, "notes": ["The spectrum is that of independent particles, without local fields or spin–orbit coupling. The free electrons' damping isn't calculated, but taken as 0.1 eV. The transitions between bands are smeared by 0.1 eV, and their lifetimes, which would smooth peaks and dips, are left out.", "A reflectance is a flat surface's at normal incidence, and the colour is that of its mirror reflection in daylight. They and ε are means over polarisations. The film is free-standing and has that mean ε, and the sunlight is AM1.5G. The sphere is far smaller than the wavelength, and a value for a range is a mean over photon energy.", "r²SCAN puts the filled d bands of Ag too high, so any transitions from them begin too low, in a true metal by some tenths of an eV.", "The lowest plasmon is taken as the first energy at which ε₁ rises through zero with an ε₂ under 2, or under 5 if that zero is sharp. The strongest peak of energy loss can lie far higher. Over 8 eV ε₁ often grazes zero, so the plasmon can be many eV wide, and another zero could have counted. Its energy hasn't been tested against measurement."], "structure": {"cell": {"a": 7.425, "c": 3.34}, "sites": [["Sc", "4g", 0.1673, 0.6673, 0], ["Pd", "4h", 0.3673, 0.8673, 0.5], ["Ag", "2b", 0, 0, 0.5]], "relaxed_in": "r²SCAN", "starting_structure": "a calculated one from the Alexandria database"}, "values": {"unscreened_plasma_energy_of_free_electrons_eV": 4.09, "least_unscreened_plasma_energy_over_polarisations_eV": 3.93, "polarisation_of_plasmon_and_onset": "along c", "lowest_plasmon_eV": 10.38, "interband_onset_eV": null, "reflectance_percent": {"450 nm": 41, "550 nm": 47, "633 nm": 54, "650 nm": 54}, "permittivity_at_633_nm": {"ε1": -4.1, "ε2": 12}, "interband_ε2": {"0.5 eV": 79, "0.75 eV": 44, "1 eV": 31, "1.25 eV": 18, "1.5 eV": 18, "2 eV": 12, "3 eV": 11, "5 eV": 8.2}, "plasmonic_quality_−ε1/ε2_at_633_nm": 0.34, "colour_CIELAB": {"L*": 74, "a*": 4, "b*": 8, "C*": 9}, "sunlight_absorbed_by_an_opaque_piece_percent": 40, "daylight_through_a_10_nm_film_percent": 39, "width_of_hyperbolic_range_eV": 0.0, "absorption_of_a_small_sphere_in_water_um2_per_um3": {"400 to 700 nm": 22, "700 to 1350 nm": 6.6}, "mean_interband_ε2_from_800_to_2500_nm": 34}, "ground_state": {"method": "r²SCAN", "program": "dft", "energy_above_hull_meV_per_atom": 29, "magnetic_order": "none"}, "notes_on_the_results": {"notes": ["The free electrons' plasma energy is 4.09 eV (3.9 across c and 4.4 along c). The plasmon is given for light polarised along c, where the crystal conducts best. That polarisation's ε₁ first rises through zero at 2.80 eV, but with an ε₂ of 10 that is too damped to count as a plasmon. The lowest zero that is sharp, or has little loss, is the plasmon at 10.38 eV.", "For light polarised along c, the ε₂ of the transitions between bands is already over 1 at 0.3 eV, the lowest energy that is looked at, so no onset is given. A clear window, in which it stays under 1 just above the plasmon, is looked for only where the plasmon lies under 5 eV.", "At 633 nm, depending on the polarisation, it reflects 51% across c and 58% along c, a contrast of 6 points by the unrounded values.", "The absorption of a small sphere of it in water has no strong, clear peak between 0.5 and 5 eV, but rises to 61 μm² per μm³ by 5 eV. The sphere's plasmon needs ε₁ near −3.5 and a small ε₂.", "From 3.80 eV to 4.51 eV, ε₁ is negative for one polarisation and positive for another, and that is the widest of several such stretches. But to count as hyperbolic it has to be larger in size than ε₂ in both, and no such range is 0.05 eV wide. Within that stretch it comes nearest at 4.15 eV, where ε is 1.7 + 11i across c and −1.6 + 10i along c."]}, "run_times": {"this_property": ["r²SCAN single point with independent-particle optics (10 atoms, 288 k-points, 144-point k-mesh for the optics, 173 bands, k·p interpolation between the k-points): 1.8 min on 4 vCPUs (AMD EPYC)."]}}